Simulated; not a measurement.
{"formula": "Al10Si2O19", "space_group": "Cmc2_1", "property": "band gap under pressure", "method": {"name": "r²SCAN, from cells of slightly less and more volume with the shape and atoms relaxed, at 0 K", "program": "dft", "known_error": "In our tests of r²SCAN on nine mostly stiff crystals without moments, the gap's dE/d ln V was on average 1.0 eV from the measured one and its dE/dP 7 meV per GPa, though a soft crystal's error per GPa can be many times that."}, "notes": ["The remaining notes are on the crystal's structure and ground state.", "The gap in r²SCAN is typically 20 to 30% too narrow, by our tests."], "values": {"gap_slope_with_pressure_meV_per_GPa": 56.9, "gap_slope_with_log_volume_eV": -9.1, "least_direct_gap_slope_with_log_volume_eV": -8.93, "hydrostatic_bulk_modulus_GPa": 160}, "measured": ["Measured on Al5SiO9.5 (alloy, mullite, Pbam): bulk modulus 169.4 GPa (single crystal, 298 K, derived from single-crystal elastic constants, Brillouin spectroscopy).", "Measured on Al5SiO9.5 (alloy, mullite, Pbam): bulk modulus 171 GPa (single crystal, 298 K, derived from single-crystal elastic constants, Brillouin spectroscopy)."], "structure": {"cell": {"a": 5.865, "b": 29.972, "c": 7.607}, "sites": [["Al", "4a", 0, 0.0248, 0.0012], ["Al", "4a", 0, 0.1016, 0.3426], ["Al", "4a", 0, 0.2816, 0], ["Al", "4a", 0, 0.3553, 0.3689], ["Al", "4a", 0, 0.3976, 0.849], ["Al", "4a", 0, 0.4697, 0.5187], ["Al", "8b", 0.2427, 0.4408, 0.1726], ["Al", "8b", 0.2455, 0.1896, 0.1862], ["Si", "4a", 0, 0.1195, 0.9625], ["Si", "4a", 0, 0.258, 0.3623], ["O", "4a", 0, 0.0256, 0.607], ["O", "4a", 0, 0.08, 0.1179], ["O", "4a", 0, 0.0989, 0.7688], ["O", "4a", 0, 0.1576, 0.276], ["O", "4a", 0, 0.229, 0.1229], ["O", "4a", 0, 0.2841, 0.5594], ["O", "4a", 0, 0.3044, 0.2302], ["O", "4a", 0, 0.3353, 0.8201], ["O", "4a", 0, 0.4021, 0.2447], ["O", "4a", 0, 0.4221, 0.6476], ["O", "4a", 0, 0.476, 0.1003], ["O", "8b", 0.2318, 0.151, 0.9864], ["O", "8b", 0.2437, 0.2302, 0.3797], ["O", "8b", 0.2453, 0.0912, 0.4591], ["O", "8b", 0.2473, 0.4682, 0.3903]], "relaxed_in": "r²SCAN", "starting_structure": "a calculated one from the Materials Project"}, "ground_state": {"method": "r²SCAN", "program": "dft", "energy_above_hull_meV_per_atom": 81, "band_gap_eV": 4.22, "magnetic_order": "none"}, "notes_on_the_results": {"notes": ["With 2% less and more volume (steps of 0.02 in ln V), and the shape and atoms relaxed, the pressure changes by +3.31 and −3.08 GPa, which is a bulk modulus of 160 GPa. Each 1% of volume changes a by 0.13%, b by 0.44% and c by 0.42%.", "The r²SCAN gap changes by +180 meV when squeezed and by −184 meV when stretched, so dE/d ln V is −9.10 eV and dE/dP is 56.9 meV per GPa.", "The least direct gap changes by +176 meV when squeezed and by −181 meV when stretched, so its dE/d ln V is −8.93 eV and its dE/dP is 55.8 meV per GPa.", "The remaining notes are on the crystal's structure and ground state.", "Another structure of this formula, one from the Materials Project in space group Pm, lies 7 meV per atom below the crystal."]}, "run_times": {"this_property": ["r²SCAN relaxation in a fixed cell, 8 runs (62 atoms, 60 k-points): from 32 s (2 steps) to 67 s (7 steps) on 16 vCPUs (AMD EPYC), summing to 7.4 min.", "r²SCAN single point with band energies, 3 runs (62 atoms, 20 k-points, bands at 22 k-points): 18 to 30 s each on 16 vCPUs (AMD EPYC), summing to 71 s.", "Together these used 2.3 vCPU-hours."]}}